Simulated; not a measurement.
{"series": "Permittivity and gap: perovskite SrMO₃ with 1 Mg for M and 2 Nb for M in 8 formula units, in the lowest arrangement found, stress-free", "what_changes": "M", "about": "These values are gathered from the members' own records, and the series may have further members that aren't given here. A pair of members is compared in the methods that have both. The methods disagree on it if two put it in opposite orders, each by more than any stated margin, and it's otherwise too close to tell if one is within that margin. Signs are counted likewise. A percentage is null where the mean size is within the margin. Agreement between methods doesn't show that they're right.", "quantities": [{"quantity": "1000 over the mean static permittivity", "methods_and_checks": [{"for": ["Hf", "Zr"], "about": "DFT in VASP at 0 K, in small ordered cells, from structures that the learned potential PET-MAD proposed. Each functional has its own relaxations. A ferroelectric cell's permittivity is that of one frozen domain. So a dopant or strain that makes it more polar can lower it here, and yet raise it at room temperature, by bringing the Curie point nearer. No such permittivity has a check against measurements. Of the checks against measurements that bear on such cells, r²SCAN+rVV10 passed 2 and missed 1, as the members' records say. It missed the check of changes with doping and alloying. A doped cell is one arrangement in one shape of cell, either of which can decide the sign of a change."}, {"for": ["Ti"], "about": "DFT in VASP at 0 K, in small ordered cells, from structures that the learned potential PET-MAD proposed. Each functional has its own relaxations. A ferroelectric cell's permittivity is that of one frozen domain. So a dopant or strain that makes it more polar can lower it here, and yet raise it at room temperature, by bringing the Curie point nearer. No such permittivity has a check against measurements. Of the checks against measurements that bear on such cells, r²SCAN+rVV10 passed 2 and missed 3, as the members' records say. It missed the check of changes with doping and alloying. A doped cell is one arrangement in one shape of cell, either of which can decide the sign of a change. Undoped SrTiO₃ is slightly ferroelectric here in r²SCAN+rVV10 and PBEsol, but not in the LDA, so a change that undoes this can raise its permittivity. The real crystal isn't polar even when cold, because of its ions' quantum motion, which is left out here."}]}, {"quantity": "the permittivity between fields of ±1 MV/cm along the most polarisable axis", "methods_and_checks": [{"for": ["Hf", "Zr"], "about": "DFT in VASP at 0 K, in small ordered cells, from structures that the learned potential PET-MAD proposed. Each functional has its own relaxations. For such cells it has no check against measurements. A doped cell is one arrangement in one shape of cell, either of which can decide the sign of a change."}, {"for": ["Ti"], "about": "DFT in VASP at 0 K, in small ordered cells, from structures that the learned potential PET-MAD proposed. Each functional has its own relaxations. Of the checks against measurements that bear on such cells, r²SCAN+rVV10 passed none and missed 1, as the members' records say. A doped cell is one arrangement in one shape of cell, either of which can decide the sign of a change."}], "agreement": {"margin": 4.3, "all methods": {"on_each_pair's_order": {"agree": 3, "disagree": 0}}}}, {"quantity": "the gap, in eV", "methods_and_checks": ["DFT in VASP at 0 K, in small ordered cells, from structures that the learned potential PET-MAD proposed. Each functional has its own relaxations, but for the hybrids and any G₀W₀, which are on the r²SCAN+rVV10 structures. Of the checks against measurements that bear on such cells, HSE06 passed 1 and missed none, as the members' records say. A doped cell is one arrangement in one shape of cell, either of which can decide the sign of a change."], "agreement": {"margin": 0.02, "all methods": {"on_each_pair's_order": {"agree": 3, "disagree": 0}}}}]}